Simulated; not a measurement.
{"formula": "La2GeI2", "space_group": "R-3m", "property": "point defect", "of": {"defect": "Zr on La's site"}, "method": {"name": "HSE06 supercell at one k-point, with the atoms held where r²SCAN+rVV10 left them after a search in PBEsol, and corrected for its size", "program": "VASP 6.6.1, with our DFT code for the band gap and the permittivities, and pydefect 0.10.1 for the correction"}, "notes": ["Charges from +1 to −1 were calculated, in a supercell of 50 atoms whose images lie 11.8 Å apart. There, at one mean-value k-point, away from Γ, VASP relaxed ten defect structures with PBEsol, and then, with r²SCAN+rVV10, the best at each charge that the defect held. A relaxation stops, often at its first step in the second functional, once it is predicted to gain under 4 meV more in the first or 8 meV in the second, and that gain is counted. One that runs out of steps may have up to 50 meV left. The size correction (after Kumagai and Oba) uses a static permittivity of 7 to 35 by axis.", "Only the nearest neighbours are listed, so longer bonds may be left out.", "A shallow level's depth isn't the hybrid's own, since the model takes its mass and permittivity from the study in r²SCAN."], "caution": "Some of these results are doubtful; see the notes after them.", "structure": {"cell": {"a": 4.47, "c": 32.493}, "sites": [["La", "6c", 0, 0, 0.3851], ["Ge", "3a", 0, 0, 0], ["I", "6c", 0, 0, 0.2183]], "relaxed_in": "r²SCAN+rVV10", "starting_structure": "a measured one from the Crystallography Open Database"}, "values": {"host_band_gap_eV": 0.7, "stable_charges": [1, 0], "transition_levels": [{"charges": "+1/0", "above_valence_band_eV": 0.68, "below_conduction_band_eV": 0.02, "kind": "shallow donor"}]}, "ground_state": {"method": "r²SCAN+rVV10", "program": "our DFT code", "energy_above_hull_meV_per_atom": 0, "magnetic_order": "none"}, "notes_on_the_results": {"notes": ["VASP then ran HSE06 on two of the defect's structures and on the perfect cell, with the atoms held. Those are the states that were stable in r²SCAN or might become so, with any other spin that lay lowest in PBEsol but that neither of the two could hold, and the hybrid hasn't tested any other charge. The valence-band top is the perfect cell's highest level, moved by r²SCAN's step from its k-point to the true top, and the gap of 0.7 eV is HSE06's by our DFT code. These values leave out spin–orbit coupling, which narrows the ground state's gap by 0.08 eV.", "As the Fermi level rises through the gap, the defect's charge goes from +1 to 0. (+1/0) is shallow: no deeper state of its electron was found, and a hydrogen-like model with a calculated band mass of 0.48 free-electron masses binds it by roughly 0.016 eV. No negative state was found to be stable in the gap.", "Counting from the valence-band top, the study from r²SCAN+rVV10's energies, in the same gap, has (+1/0) shallow, about 0.016 eV from the conduction-band bottom by a hydrogen-like model.", "At a charge of +1, it has 3 Ge at 2.76 Å and 3 I at 3.16 Å, where La had 3 Ge at 3.08 Å and 3 I at 3.30 Å, and lies 0.3 Å off the site.", "In HSE06 some of the charge is in a band at a charge of 0, so that state is left out.", "Where Zr has a partly filled d or f shell, its levels are less sure, since its structures and spins come from semilocal functionals, and a hybrid too can misplace such a shell. Much of the conduction-band bottom lies on La, whose 4f levels r²SCAN+rVV10 misplaces, so the defect's levels are less sure than usual. At a charge of −1 the extra electrons spread widely from each of the search's usual starting structures that settled in PBEsol, whose conduction band lies too low. So four distorted starting structures were relaxed again at a k-point where that band lies 0.24 eV higher. None gave a settled structure with those electrons localised in the gap. A DX centre isn't ruled out.", "These further numbers aren't settled. A state at a charge of 0 isn't counted, since some of the charge is in a band. If it is counted, then by HSE06's own states, at +1 and 0, (+1/0) lies 0.01 eV inside the conduction band. The energy of so spread an electron depends on the cell. At its one k-point, the perfect crystal's lowest empty level lies 0.18 eV above the conduction-band bottom, and the electron gains up to 0.07 eV by exchange with itself.", "The remaining notes are on the crystal's structure and ground state.", "At its size, the gap in r²SCAN+rVV10 is typically 20 to 40% too narrow, by our tests, and can be under half the real one."], "on_the_method": {"known_error": "Twenty donors' levels were 0.13 eV from measured ones on average, but the eight deeper than 0.1 eV were 0.3 off and the worst 1.2."}}, "run_times": {"this_property": ["Our DFT code, r²SCAN single point, 2 runs (5 atoms): 6 s (50 k-points) and 8 s (338 k-points) on 4 vCPUs (AMD EPYC).", "Our DFT code, r²SCAN single point with band energies, 2 runs (5 atoms, 121 k-points): 9 s (bands at 95 k-points) and 9 s (bands at 34 k-points) on 4 vCPUs (AMD EPYC).", "Our DFT code, HSE06 single point with band energies (5 atoms, 100 k-points, bands at 3 k-points): 80 s on 16 vCPUs (Intel Xeon).", "Our DFT code, r²SCAN single point with band energies (5 atoms, 98 k-points, bands at 4 k-points): 9 s on 4 vCPUs (Intel Xeon).", "Our DFT code, r²SCAN DFPT Γ-point phonons, permittivity and Born charges with their ground state (5 atoms, 338 k-points, further k-points of its own for the field's response): 88 s on 16 vCPUs (Intel Xeon).", "pydefect, finite-size charge corrections, 10 runs: 2 to 3 s each on 4 vCPUs (AMD EPYC), summing to 21 s.", "Its runs, timed or not, include those on the perfect crystal, and the semilocal search for the defect's structures."]}}